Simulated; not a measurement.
{"formula": "Y2FeIrO7", "space_group": "Imma", "property": "orbital make-up of the electronic states", "method": {"name": "r²SCAN+U (U = 2.5 eV on Fe), with Löwdin's projections of the states", "program": "our DFT code", "known_error": "In our tests on eleven compounds of Cr to Ni, VASP's U, which acts on other orbitals than our DFT code's, gave the d states 1 to 9 points more of the valence edge, in one made the lowest empty state another band's, and moved the d states' centre up by up to 0.4 eV and the anion's p down by up to 0.6 in the five where those were compared, while another choice of orbitals often changes a share by 10 to 60% of itself."}, "notes": ["Our DFT code projects the states on free atoms' orbitals, made orthogonal by Löwdin's method, and our own script averages over energy, so counts and shares are approximate.", "A shell's centre is the mean energy of the middle 80% of its filled states, over all its element's atoms, and its marks are the means around their 10% and 90% points. Its count includes its share of the bonds, so a formally empty shell has one too.", "What a shell has below the lowest energy that is counted, as in the 2s bands of N, O and F, is left out, so its count can be short.", "Energies are from the Fermi level, and states are counted down to −12 eV. A shell may have gaps between its marks, so its centre is a mean and needn't be a level. Weight in a distant band can pull a mark far out, and the centre too.", "The U lowers the filled states of the shell that it acts on and raises the empty ones, so these figures depend on its size.", "Densities of states are of both spins, and are converged to about 5%, except beside narrow peaks and in dips. Those at the Fermi level are averaged over about 0.1 eV, so beside a steep edge they take in its tail.", "The rest of the states lies in shells that aren't named, such as most elements' outer s, or in no orbital, as between the atoms. Most metals' empty p shells aren't projected on, so their neighbours' counts and shares take in part of that weight.", "The d shell of Y is wide enough to take in part of the neighbours' states, so its weight in the filled states and at the Fermi level can be too high.", "These states are calculated without spin–orbit coupling, which would split Ir 5d.", "The remaining notes are on the crystal's structure and ground state.", "The magnetic orders were compared without spin–orbit coupling, which is strong on Ir, and can change which is lowest.", "r²SCAN+U can choose the wrong magnetic order, or give one to a crystal that really has none."], "caution": "The crystal's structure or ground state is in some doubt; see the notes after the results.", "values": {"filled_shells": {"Y 4d": {"electrons_per_atom": 1.1, "centre_eV": -4.08, "lower_mark_eV": -6.3, "upper_mark_eV": -2.0}, "Fe 3d": {"electrons_per_atom": 5.6, "centre_eV": -6.38, "lower_mark_eV": -7.7, "upper_mark_eV": -2.6}, "Ir 5d": {"electrons_per_atom": 6.3, "centre_eV": -4.34, "lower_mark_eV": -7.4, "upper_mark_eV": -0.6}, "O 2p": {"electrons_per_atom": 5.0, "centre_eV": -3.69, "lower_mark_eV": -6.7, "upper_mark_eV": -1.5}}, "states_at_the_fermi_level_per_eV_per_atom": 0.087, "mean_states_per_eV_per_atom_in_ranges_from_the_fermi_level": {"−1.5 to 0 eV": 0.34, "−0.3 to 0 eV": 0.2, "0 to 0.3 eV": 0.14, "0 to 1.5 eV": 0.12}, "shares_at_the_fermi_level_percent": {"Ir 5d": 46, "O 2p": 44, "Fe 3d": 4, "Y 4d": 3, "the rest": 3}, "states_at_the_fermi_level_per_eV_per_atom_of_its_element": {"Y 4d": 0.015, "Fe 3d": 0.041, "Ir 5d": 0.44, "O 2p": 0.06}}, "structure": {"cell": {"a": 7.151, "b": 7.187, "c": 10.158}, "sites": [["Y", "4a", 0, 0, 0], ["Y", "4c", 0.25, 0.25, 0.25], ["Fe", "4d", 0.25, 0.25, 0.75], ["Ir", "4b", 0, 0, 0.5], ["O", "4e", 0, 0.25, 0.126], ["O", "4e", 0, 0.25, 0.4158], ["O", "4e", 0, 0.25, 0.8377], ["O", "16j", 0.2041, 0.0351, 0.625]], "relaxed_in": "r²SCAN+U (U = 2.5 eV on Fe)", "starting_structure": "a guess, made by putting other elements into another crystal's structure, and relaxing or resizing it with learned potentials"}, "ground_state": {"method": "r²SCAN+U", "program": "our DFT code", "energy_above_hull_meV_per_atom": 0, "magnetic_order": "ferrimagnetic", "kind_of_order_is_decided_in_this_method": false}, "notes_on_the_results": {"notes": ["Within 1.5 eV of the Fermi level the density of states, per eV and atom and averaged over about 0.1 eV, is highest (0.50) at −1.00 eV. Unaveraged, it is under 0.002, as in a gap or a very light band, from about +0.88 to +1.58 eV.", "The remaining notes are on the crystal's structure and ground state.", "The magnetic order is undecided, since the lowest states are too close to rank with confidence.", "The electrons with a U may settle in several states, and this is the lowest that a search found in this cell.", "The crystal comes out as a metal with its U, which suits insulators: a U favours moments, and an order of charges or orbitals that would open a gap can be missed.", "Spin–orbit coupling takes the ground state's density of states at the Fermi level from 0.09 to 0.26 per eV per atom."]}, "run_times": {"this_property": ["Our DFT code, r²SCAN+U single point with density of states (22 atoms, 7×7×7 k-mesh, 13×13×13 k-mesh for the density of states, spin-polarised): 3.4 min on 16 vCPUs (AMD EPYC)."]}}